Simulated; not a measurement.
{"formula": "Mg3Sb2", "space_group": "R-3c", "property": "Mössbauer parameters", "of": {"nucleus": "121Sb"}, "method": {"name": "r²SCAN+rVV10", "program": "dft", "known_error": "In our tests its isomer shifts missed 16 measured ones by 0.5 mm/s on average, and its quadrupole couplings missed 83 measured ones of various elements, three of them Sb's, by 10% in the median."}, "notes": ["The parameters are for atoms at rest. Velocities are for the γ ray of 37.13 keV. The coupling is eQVzz, for the ground level's tabulated quadrupole moment Q of −543 mb (Stone, IAEA, INDC(NDS)-0833, 2021).", "The isomer shift is against InSb, from the density at the nucleus by a straight line that is fitted to the measured shifts of 16 sites. In our tests that line put InSb itself at +0.47 mm/s, and not at zero. How well it ranks similar crystals hasn't been tested.", "Spin–orbit coupling is left out, which can move the gradients at and beside Sb. In our tests it moved some heavy elements' by next to nothing, and Bi's in Bi₂Se₃ by over half."], "caution": "The crystal's structure or ground state is in some doubt; see the notes after the results.", "structure": {"cell": {"a": 7.346, "c": 17.445}, "sites": [["Mg", "18e", 0.2639, 0, 0.25], ["Sb", "12c", 0, 0, 0.1236]], "relaxed_in": "r²SCAN+rVV10", "starting_structure": "a calculated one from the Alexandria database"}, "values": {"sites": {"Sb": {"isomer_shift_mm_per_s": 1.25, "quadrupole_coupling_mm_per_s": 0.39, "Vzz_1e21_V_per_m2": -0.89, "asymmetry": 0, "Vzz_axis": "along c"}}}, "ground_state": {"method": "r²SCAN+rVV10", "program": "dft", "energy_above_hull_meV_per_atom": 52, "magnetic_order": "none"}, "notes_on_the_results": {"notes": ["By Löwdin's projections, Sb's valence shell holds 1.80 s and 4.94 p electrons, of which the p orbital along the axis of Vzz holds 1.65 electrons, and the two across it 1.65 each on average. These counts move charge from anions to cations, so they compare only between sites with like neighbours, and to about 0.03 electron. In our tests an imbalance of under 0.2 electron followed the gradient poorly. In a few test crystals an s electron was worth about −19 mm/s of shift, and a p electron +1.", "The remaining notes are on the crystal's structure and ground state.", "The crystal lies 52 meV per atom above another structure of this formula, one from the Materials Project in space group Ia-3.", "Another structure of this formula, a measured one (COD 1539534) in space group P-3m1, lies 45 meV per atom below the crystal.", "In r²SCAN+rVV10, a gap as narrow as this crystal's is often half the real one, or less."]}, "run_times": {"this_property": ["r²SCAN+rVV10 single point with electric field gradients (10 atoms, 175 k-points): 11 s on 4 vCPUs (AMD EPYC).", "r²SCAN+rVV10 single point (10 atoms, 175 k-points): 12 s on 4 vCPUs (AMD EPYC).", "Together these used 92 vCPU-seconds."]}}